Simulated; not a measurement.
{"formula": "Sn(SeO3)2", "space_group": "P2_1/c", "property": "point defect", "of": {"defect": "Ga on Sn's site"}, "method": {"name": "r²SCAN supercell at one k-point, searched from several starting structures in PBEsol, corrected for its size, and set against HSE06's band edges", "program": "VASP 6.6.1, with our DFT code for the band edges and the permittivity, and pydefect 0.10.1 for the correction", "known_error": "Twenty-four acceptors' levels were 0.26 eV from measured ones on average, and mostly too deep; formation energies were 0.5 eV off for Schottky and Frenkel pairs, nearly all in halides, and a like calculation of neutral oxygen vacancies was 0.8 eV off."}, "notes": ["Charges from +3 to −1 were calculated, in a supercell of 54 atoms whose images lie 9.6 Å apart. There, at one mean-value k-point, away from Γ, VASP relaxed 22 defect structures with PBEsol, and then, with r²SCAN, the best at each charge that the defect held. A relaxation stops, often at its first step in the second functional, once it is predicted to gain under 4 meV more in the first or 8 meV in the second, and that gain is counted. One that runs out of steps may have up to 50 meV left. The size correction (after Kumagai and Oba) uses a static permittivity of 5.3 to 12.5 by axis.", "No charge more negative than −1 was calculated, so any level at which this Ga takes electrons into its own s shell is missing. Only the nearest neighbours are listed, so longer bonds may be left out.", "The remaining notes are on the crystal's structure and ground state.", "The gap in r²SCAN is typically 20 to 30% too narrow, by our tests."], "caution": "Some of these results are doubtful; see the notes after them.", "structure": {"cell": {"a": 4.811, "b": 8.594, "c": 7.036, "beta": 111.43}, "sites": [["Sn", "2a", 0, 0, 0], ["Se", "4e", 0.3616, 0.1509, 0.6883], ["O", "4e", 0.0827, 0.0646, 0.7433], ["O", "4e", 0.2782, 0.1567, 0.1984], ["O", "4e", 0.3493, 0.6538, 0.5794]], "relaxed_in": "r²SCAN", "starting_structure": "a calculated one from the Materials Project"}, "values": {"stable_charges": null, "transition_levels": null, "formation_energy_with_fermi_level_at_valence_band_top_eV": null, "formation_energy_with_fermi_level_in_mid_gap_eV": null}, "ground_state": {"method": "r²SCAN", "program": "our DFT code", "energy_above_hull_meV_per_atom": 0, "magnetic_order": "none"}, "notes_on_the_results": {"notes": ["The band edges are HSE06's, by our DFT code, 5.0 eV apart. Aligned by the mean electrostatic potential, HSE06's valence-band top lies 0.61 eV below r²SCAN's, and its conduction-band bottom 0.33 eV above r²SCAN's, whose gap is 4.01 eV with the supercell's settings. These values leave out spin–orbit coupling, which hardly changes the ground state's gap. Unless it is said below, a deep level stays put while those edges move, so its depth changes by that edge's shift.", "The defect's levels aren't settled, since at a charge of +3 the whole cell rearranged. Started from the same rearrangement, the perfect supercell gains nothing that matters in PBEsol, so the rearrangement is the defect's own, and reaches too far for this cell.", "The study goes on without counting those runs of the defect, so none of the numbers below is settled. As the Fermi level rises through the gap, the defect's charge goes from +2 to 0, then −1. (+2/0) isn't settled: it comes out 0.41 eV above the valence-band top and 4.54 eV below the conduction-band bottom, but would move towards the trapped hole's level by as much as that one is too deep, divided by its change of charge. The crossing (+2/−1) doesn't depend on that, and lies 0.66 eV above the valence-band top. (0/−1) lies 1.18 eV above the valence-band top and 3.77 eV below the conduction-band bottom: its hole traps itself on a single O (one with 1 Ga and 1 Se neighbours). That comes from the closed shell's own orbital, counted from the band edge, which avoids the self-interaction that spreads such a carrier. This level moves with that edge, so HSE06's shift is no part of its depth. A missing state could only deepen the acceptor level.", "At a charge of −1, it has 6 O at 1.98 Å, where Sn had 6 O at 2.05 Å. At a charge of +2, with one unpaired electron and 90% of the atoms' spin on two O, it has 5 O at 1.85 to 2.19 Å, where Sn had 6 O at 2.05 Å (of which 1 O is now 2.71 Å away), and lies 0.5 Å off the site, and one O atom has moved 1.9 Å off its site, and two O have formed a bond of 1.31 Å. At a charge of 0 the defect has the trapped hole. 70% of its orbital is on one O, with 18% on another O nearby. The first O's bond to Se, of 1.68 Å, lengthens by 0.08 Å, and its bond to Ga, of 1.98 Å, lengthens by 0.31 Å.", "Formation energy, not settled: 0.08 eV with the Fermi level in mid-gap (0.57 eV at the valence-band top and −2.39 eV at the conduction-band bottom), under the conditions of growth that favour the defect most, with chemical potentials, counted from the elements at 0 K, of −3.68 eV for Ga and −3.63 eV for Sn, in equilibrium with O₂ gas at 1000 K and 1 bar, elemental Se and solid Ga₂(SeO₃)₃ (structure by analogy). Where the energy is below zero, the defect would form until it had moved the Fermi level.", "At a charge of 0 the defect can capture an electron from the conduction-band bottom, which frees 3.77 eV. Its luminescence isn't settled, since its levels aren't, so these numbers are only for information. The atoms then move, by 3.3 amu^½ Å in mass-weighted distance, and give 1.24 eV to phonons, so the emission peaks at 2.54 eV. Of that relaxation, 0.34 eV is the correction for the cell's size, mostly for the ions' polarisation beyond it. The motion and its forces are only those within the cell. By the forces that set off that motion, the phonons' mean energy is 55 meV, and so the Huang–Rhys factor is 23. That makes the band 0.61 eV wide at half its height in the cold, and 0.69 eV at 300 K. The two states' parabolas cross 1.3 eV up, which is the classical barrier to capture without light. Any error in HSE06's gap passes into these energies.", "At a charge of +3 at least one starting structure didn't settle, or rearranged the whole cell, and is left out.", "These further numbers aren't settled. A state at a charge of +3 isn't counted, since the whole cell rearranged. If it is counted, then by r²SCAN's own states, at +3, +2, +1, 0 and −1, without the trapped one, the uncounted state at a charge of +3 misses being stable by 0.29 eV.", "Another form of this crystal is 3 meV per atom lower, so this one may be unstable to a distortion that this supercell can't hold."]}, "run_times": {"this_property": ["Our DFT code, r²SCAN single point (18 atoms, 40 k-points): 13 s on 4 vCPUs (AMD EPYC).", "Our DFT code, HSE06 single point with band energies (18 atoms, 24 k-points, bands at 2 k-points): 61 s on 16 vCPUs (AMD EPYC).", "Our DFT code, r²SCAN single point with band energies (18 atoms, 72 k-points, bands at 4 k-points): 25 s on 4 vCPUs (AMD EPYC).", "Our DFT code, r²SCAN DFPT Γ-point phonons, permittivity and Born charges with their ground state (18 atoms, 40 k-points, further k-points of its own for the field's response): 45 s on 16 vCPUs (AMD EPYC).", "pydefect, finite-size charge corrections, 28 runs: 2 to 3 s each on 4 vCPUs, summing to 59 s.", "Its runs, timed or not, include those on the perfect crystal, and any on an element, but not those behind its hull of competing phases."]}}